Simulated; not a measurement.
{"formula": "BaIn2Se2S2", "space_group": "Cccm", "property": "band gap", "method": {"name": "HSE06, without phonons or spin–orbit coupling, but for the values that name the coupling", "program": "dft", "known_error": "In our tests on 150 semiconductors to which it gave 1 to 4 eV, HSE06 missed the measured gap by 0.3 eV on average, and was up to about 1 eV too narrow in ionic ones."}, "notes": ["In our tests on 16 gaps under 4 eV, HSE06 with the coupling was 0.2 eV narrower than measured on average, and it can be 1 eV narrower in an ionic crystal."], "structure": {"cell": {"a": 6.68, "b": 11.146, "c": 11.118}, "sites": [["Ba", "4a", 0, 0, 0.25], ["In", "8l", 0.0035, 0.2711, 0], ["Se", "8k", 0.25, 0.25, 0.3236], ["S", "8l", 0.2212, 0.0834, 0]], "relaxed_in": "r²SCAN+rVV10", "starting_structure": "a calculated one, made by putting other elements into a structure from the Materials Project or the Crystallography Open Database and relaxing it with the learned potential PET-OMat"}, "values": {"band_gap_eV": 3.02, "gap_type": "direct", "valence_top_at": "Γ", "conduction_bottom_at": "Γ", "least_direct_gap_eV": 3.02, "band_gap_with_spin_orbit_eV": 2.96}, "ground_state": {"method": "r²SCAN+rVV10", "program": "dft", "energy_above_hull_meV_per_atom": 13, "band_gap_eV": 2.5, "magnetic_order": "none"}, "notes_on_the_results": {"notes": ["The gap with spin–orbit coupling is HSE06's, less the 0.06 eV that the coupling takes from the gap in r²SCAN on this structure."]}, "run_times": {"this_property": ["HSE06 single point with band energies (14 atoms, 24 k-points, bands at 3 k-points): 32 s on 16 vCPUs (AMD EPYC).", "r²SCAN single point, 2 runs (14 atoms): 12 s (24 k-points) and 22 s (108 k-points) on 4 vCPUs (AMD EPYC).", "r²SCAN single point with band energies (14 atoms, 24 k-points, bands at 44 k-points): 10 s on 16 vCPUs (AMD EPYC).", "r²SCAN single point with band energies (14 atoms, 24 k-points, bands at 9 k-points): 21 s on 4 vCPUs (AMD EPYC).", "r²SCAN+SOC single point with band energies (14 atoms, 24 k-points, with a search for the band edges over many further k-points): 23 s on 16 vCPUs (AMD EPYC).", "Together these used 21 vCPU-minutes.", "Of these, the runs added for a study of the band edges with spin–orbit coupling (methods run: r²SCAN, r²SCAN+SOC) used 12 vCPU-minutes.", "A calculation may also rest on runs that weren't added for it."]}}